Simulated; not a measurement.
{"formula": "CoZnAs", "space_group": "P4/nmm", "property": "optical response and colour of a metal", "method": {"name": "r²SCAN", "program": "dft", "known_error": "In our tests on 21 metals, its reflectance near 633 nm missed the measured one by 4 percentage points in the median, but by 19 to 28 in copper, TiN and AuAl₂, and in an earlier test by 38 in VN."}, "notes": ["The spectrum is that of independent particles, without local fields or spin–orbit coupling. The free electrons' damping isn't calculated, but taken as 0.1 eV. The transitions between bands are smeared by 0.1 eV, and their lifetimes, which would smooth peaks and dips, are left out.", "A reflectance is a flat surface's at normal incidence, and the colour is that of its mirror reflection in daylight. They and ε are means over polarisations. The film is free-standing and has that mean ε, and the sunlight is AM1.5G. The sphere is far smaller than the wavelength, and a value for a range is a mean over photon energy. The dip is the lowest clear local minimum from 390 to 750 nm, and its place is only rough.", "These are the figures of the magnetic order that is given, and can change much with that order. The plasma energy and colour can be far off if the moments are false.", "The lowest plasmon is taken as the first energy at which ε₁ rises through zero with an ε₂ under 2, or under 5 if that zero is sharp. The strongest peak of energy loss can lie far higher. Over 8 eV ε₁ often grazes zero, so the plasmon can be many eV wide, and another zero could have counted. Its energy hasn't been tested against measurement.", "The remaining notes are on the crystal's structure and ground state.", "r²SCAN puts the magnetic metals Cr, Fe and Co too low in energy beside many of their compounds, so one that has been made can seem unstable, most of all where that element is among its competing phases.", "r²SCAN can give a metal moments that are too large, or that the real one lacks, and can choose the wrong order."], "caution": "The crystal's structure or ground state is in some doubt; see the notes after the results.", "structure": {"origin_choice": 2, "cell": {"a": 3.925, "c": 5.496}, "sites": [["Co", "2a", 0.75, 0.25, 0], ["Zn", "2c", 0.25, 0.25, 0.296], ["As", "2c", 0.25, 0.25, 0.7468]], "relaxed_in": "r²SCAN", "starting_structure": "a calculated one, made by putting other elements into a structure from the Materials Project or the Crystallography Open Database and relaxing it with the learned potential PET-OMat"}, "values": {"unscreened_plasma_energy_of_free_electrons_eV": 3.31, "least_unscreened_plasma_energy_over_polarisations_eV": 1.53, "polarisation_of_plasmon_and_onset": "across c", "lowest_plasmon_eV": 18.84, "interband_onset_eV": null, "reflectance_percent": {"450 nm": 36, "550 nm": 41, "633 nm": 40, "650 nm": 39}, "permittivity_at_633_nm": {"ε1": 8.0, "ε2": 12}, "dip_in_reflectance": {"wavelength_nm": 450, "reflectance_percent": 36}, "interband_ε2": {"0.5 eV": 55, "0.75 eV": 26, "1 eV": 14, "1.25 eV": 12, "1.5 eV": 10, "2 eV": 12, "3 eV": 11, "5 eV": 11}, "colour_CIELAB": {"L*": 69, "a*": -1, "b*": 4, "C*": 4}, "sunlight_absorbed_by_an_opaque_piece_percent": 55, "daylight_through_a_10_nm_film_percent": 34, "width_of_hyperbolic_range_eV": 0.0, "absorption_of_a_small_sphere_in_water_um2_per_um3": {"400 to 700 nm": 11, "700 to 1350 nm": 8.3}, "mean_interband_ε2_from_800_to_2500_nm": 20}, "ground_state": {"method": "r²SCAN", "program": "dft", "energy_above_hull_meV_per_atom": 33, "magnetic_order": "antiferromagnetic", "kind_of_order_is_decided_in_this_method": false}, "notes_on_the_results": {"notes": ["The free electrons' plasma energy is 3.31 eV (3.9 across c and 1.5 along c). The plasmon is given for light polarised across c, where the crystal conducts best. That polarisation's ε₁ first rises through zero at 1.24 eV, but with an ε₂ of 13 that is too damped to count as a plasmon. The lowest zero that is sharp, or has little loss, is the plasmon at 18.84 eV.", "Up to 8 eV, the mean ε₂ of the transitions between bands has local peaks of 13 at 2.2 eV, 16 at 3.4 eV and 13 at 6.0 eV. For light polarised across c, the ε₂ of the transitions between bands is already over 1 at 0.3 eV, the lowest energy that is looked at, so no onset is given. A clear window, in which it stays under 1 just above the plasmon, is looked for only where the plasmon lies under 5 eV.", "At 633 nm, depending on the polarisation, it reflects 42% across c and 35% along c, a contrast of 6 points by the unrounded values.", "Between 0.5 and 5 eV, a small sphere of it in water absorbs with its most prominent peak at 2.44 eV, where its cross-section for each volume is 13 μm² per μm³ and ε is 5.3 + 11i for the polarisation that absorbs most. By 5 eV that cross-section has risen further, to 36. The sphere's plasmon needs ε₁ near −3.5 and a small ε₂.", "From 1.11 eV to 1.24 eV, ε₁ is negative for one polarisation and positive for another, and that is the widest of several such stretches. But to count as hyperbolic it has to be larger in size than ε₂ in both, and no such range is 0.05 eV wide. Within that stretch it comes nearest at 1.16 eV, where ε is −1.3 + 14i across c and 1.3 + 13i along c.", "The remaining notes are on the crystal's structure and ground state.", "The magnetic order is undecided, since the lowest states are too close to rank with confidence."]}, "run_times": {"this_property": ["r²SCAN single point with independent-particle optics (12 atoms, 486 k-points, 163 bands, k·p interpolation between the k-points, spin-polarised): 80 s on 16 vCPUs (Intel Xeon)."]}}